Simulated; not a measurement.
{"formula": "InSn2Br5", "space_group": "I4/mcm", "property": "pair of antisites", "of": {"defect": "In and Sn on each other's sites", "charge": 0}, "method": {"name": "r²SCAN+rVV10 supercell, relaxed in a fixed cell", "program": "dft", "known_error": "It wasn't checked against measurement; in our tests larger cells changed it by up to 0.52 eV, and may change it by more where the two atoms aren't neighbours or leave their sites."}, "notes": ["Two nearby atoms of unlike elements, from among In and Sn, were exchanged in a supercell of 64 atoms that repeats every 11.7 Å, and all atoms were relaxed in the fixed cell.", "Only the neutral defect was calculated, though in a crystal with a gap a charged one may cost less.", "The values leave out spin–orbit coupling.", "The remaining notes are on the crystal's structure and ground state.", "The gap of a halide in r²SCAN+rVV10 is typically 25 to 35% too narrow, by our tests."], "caution": "Some of these results are doubtful; see the notes after them.", "structure": {"cell": {"a": 8.277, "c": 14.22}, "sites": [["In", "4a", 0, 0, 0.25], ["Sn", "8h", 0.1742, 0.6742, 0], ["Br", "4c", 0, 0, 0], ["Br", "16l", 0.1605, 0.6605, 0.3602]], "relaxed_in": "r²SCAN+rVV10", "starting_structure": "a calculated one from the Materials Project"}, "values": {"energy_to_exchange_two_nearby_atoms_eV": 0.23}, "ground_state": {"method": "r²SCAN+rVV10", "program": "dft", "energy_above_hull_meV_per_atom": 0, "magnetic_order": "none"}, "notes_on_the_results": {"notes": ["The pair is In–Sn (4.69 Å), whose exchange takes 0.23 eV.", "The mean distance to the atoms that were nearest to each site goes from 3.50 to 3.54 Å with Sn on In's site (10 Br, which end at 2.74 to 4.42 Å) and from 2.92 to 3.18 Å with In on Sn's site (4 Br). Those atoms are each site's nearest before the swap, and needn't be so afterwards. The distances that shorten by 0.4 Å or more, to under 3.6 Å, are 4 Br–Sn from 3.46 to 2.77 Å and 2 Br–Sn from 3.41 to 2.98 Å. One Sn atom moves by 0.9 Å.", "The crystal's gap in r²SCAN+rVV10 is 2.35 eV, and the swap leaves 2.0 electrons in it, about 0.3 eV above the valence band.", "One Br lies 9.0 Å away, about as far as the supercell reaches, yet its bond to one Sn, which is 6.8 Å from the defect, goes from 3.11 to 3.28 Å. So the distortion may be that of the defect and its copies together, and a lone one's may differ. A learned potential (PET-OMat) gave DFT its first guess, and found no other low minimum by pushing the atoms around this pair, leaving aside any in which it goes back."]}, "run_times": {"this_property": ["The learned potential PET-OMat, relaxations of a supercell with an antisite pair (64 atoms, 1 defect position): 68 s on 16 vCPUs (AMD EPYC).", "r²SCAN+rVV10 relaxation in a fixed cell, 2 runs (64 atoms, 4 k-points): 46 s (8 steps) and 48 s (7 steps) on 16 vCPUs (AMD EPYC).", "r²SCAN+rVV10 single point, 4 runs (64 atoms): from 25 s (8 k-points) to 49 s (4 k-points, spin-polarised) on 16 vCPUs (AMD EPYC), summing to 2.2 min.", "r²SCAN+rVV10 single point (16 atoms, 32 k-points): 10 s on 4 vCPUs (AMD EPYC).", "Together these used 80 vCPU-minutes.", "Its runs, timed or not, include those on the perfect crystal."]}}